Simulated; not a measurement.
{"formula": "HgCoPuO6", "space_group": "P-31c", "property": "relaxed structure and formation energy", "method": {"name": "r²SCAN+U (U = 2.3 eV on Co)", "program": "dft", "known_error": "On oxides and halides with a U in our tests, it missed measured formation enthalpies by 0.03 eV per atom and volumes by 1% on average."}, "notes": ["A learned potential took the relaxation's first steps, and DFT finished it. No distortion of lower symmetry was looked for, except any that an order of spins or orbitals brings, so the crystal may be unstable against one.", "The values with spin–orbit coupling rest on a further run, with no atom moved and the spins started along c. All the others leave it out. With Pa to Cm we haven't tested the coupling's effect on the formation energy against measurement, and it can differ much between functionals and between programs.", "The hull is built from a list of measured and predicted phases of these elements, in the same method. Most of those were relaxed by a learned potential and then loosely by DFT, which in a few left the potential's cell as it was.", "The energies of the metals with a U, and of O₂, F₂ and Cl₂, each have a shift that is fitted to measured formation enthalpies.", "The density takes Pu's mass number as 244.", "Our list of phases has no other structure of this formula, so none was compared.", "A partly filled 5f shell has several states in r²SCAN, and a calculation can end in one that is up to 0.1 eV per atom above the lowest, with another gap and another ranking of the magnetic orders.", "The moments on plutonium are the spins alone, without the orbital moment, which opposes the spin and is usually as large or larger. The real moments on plutonium, and their order, may be quite different, or they may vanish.", "Plutonium has no stable isotope, so this crystal is radioactive.", "Its two gaps alone don't show whether spin–orbit coupling has inverted the bands.", "With spin–orbit coupling a gap in r²SCAN+U is usually too narrow, unless the bands are inverted, so it needn't be nearer the real one than the gap without.", "r²SCAN+U can choose the wrong magnetic order, or give one to a crystal that really has none."], "caution": "Some of these results are doubtful; see the notes after them.", "values": {"formation_energy_eV_per_atom": -1.569, "energy_above_hull_meV_per_atom": 102, "band_gap_eV": 0.9, "gap_is_direct": true, "least_direct_gap_eV": 0.9, "density_g_per_cm3": 8.75, "volume_Å3_per_atom": 12.64, "magnetic_order": "antiferromagnetic", "kind_of_order_is_decided_in_this_method": false, "net_moment_μB_per_formula_unit": 0.0, "formation_energy_with_spin_orbit_eV_per_atom": -1.637, "band_gap_with_spin_orbit_eV": 0.59, "dimensions_of_bonding": 3, "is_polar": false, "nearest_neighbours_Å": {"Co–O": 1.91, "Pu–O": 2.01, "Hg–O": 2.34}, "neighbours": {"Hg": "6 O at 2.34 Å [HgO₆ octahedron, angles 86 to 94°]", "Co": "6 O at 1.91 Å [CoO₆ octahedron, angles 84 to 92°]", "Pu": "6 O at 2.01 Å [PuO₆ octahedron, angles 80 to 94°]", "O": "1 Co at 1.91 Å, 1 Pu at 2.01 Å and 1 Hg at 2.34 Å"}, "shortest_distances_of_other_pairs_Å": {"Co–Pu": 2.96, "Hg–Co": 3.88, "Hg–Pu": 3.88}, "lowest_mixture_of_other_formulas": [{"formula": "PuO2", "space_group": "Fm-3m", "share_of_atoms": 0.333, "formation_energy_eV_per_atom": -3.679, "structure_is_from": "the Materials Project"}, {"formula": "Co3O4", "space_group": "Fd-3m", "share_of_atoms": 0.259, "formation_energy_eV_per_atom": -1.309, "structure_is_from": "the Materials Project"}, {"formula": "HgO", "space_group": "Pnma", "share_of_atoms": 0.222, "formation_energy_eV_per_atom": -0.477, "structure_is_from": "the Materials Project"}, {"formula": "O2", "share_of_atoms": 0.185}], "energy_above_that_mixture_meV_per_atom": 102}, "structure": {"cell": {"a": 5.119, "c": 10.027}, "sites": [["Hg", "2b", 0, 0, 0], ["Co", "2c", "1/3", "2/3", 0.25], ["Pu", "2d", "2/3", "1/3", 0.25], ["O", "12i", 0.0142, 0.3677, 0.1434]], "relaxed_in": "r²SCAN+U (U = 2.3 eV on Co)", "before_relaxation": {"source": "a calculated one from the Alexandria database", "space_group": "P-31c", "cell": {"a": 5.16, "c": 10.243}, "sites": [["Hg", "2b", 0, 0, 0], ["Co", "2c", "1/3", "2/3", 0.25], ["Pu", "2d", "2/3", "1/3", 0.25], ["O", "12i", 0.014, 0.3684, 0.1441]]}}, "notes_on_the_results": {"notes": ["The lowest orders that were compared lie within 1 meV per magnetic atom of each other, so in this method the crystal would order only below about 10 K, if at all, unless other pairs of spins couple more strongly.", "Through its 6 O, Hg shares corners with 6 Co and 6 Pu. Through its 6 O, Co shares edges with 3 Pu, and corners with 6 Hg. Through its 6 O, Pu shares edges with 3 Co, and corners with 6 Hg.", "The formation energy is relative to solid Hg, Co's fitted energy, distorted δ-Pu (not its usual form, antiferromagnetic in r²SCAN, unlike the real metal) and O₂'s fitted energy.", "The magnetic order is undecided, since the lowest states are too close to rank with confidence.", "The gap depends on the order: in r²SCAN+U and on the same k-points, another state, with a net moment of 1.0 μB per formula unit, has a gap that is 0.07 eV narrower.", "Occupations of the d shells' natural orbitals, out of 1 for each spin, with U = 2.3 eV on Co: Co, 0.98 × 3, 0.35 × 2 in both spins.", "The band gap is direct, at Γ. r²SCAN puts the filled 5f levels of plutonium too high and the empty ones too low, so the real gap may be much wider than r²SCAN's, as it was by 1.5 to 2 eV in our tests of three dioxides."]}, "run_times": {"relaxation_and_ground_state": ["The learned potential PET-OMat, first guess at the structure, which DFT may not use (18 atoms): 10 s on 4 vCPUs (AMD EPYC).", "r²SCAN+U single point, 11 runs (18 atoms): from 36 s (108 k-points, light settings) to 18 min (48 k-points, spin-polarised) on 4 vCPUs (Intel Xeon), summing to 45 min.", "r²SCAN+U single point, 22 runs (spin-polarised): from 12 s (18 atoms, 144 k-points, light settings) to 6.7 min (36 atoms, 48 k-points, light settings) on 16 vCPUs, summing to 36 min.", "r²SCAN+U search for the lowest filling of the orbitals, 2 runs (18 atoms, 12 k-points, spin-polarised, light settings): 4.7 to 9.0 min each on 4 vCPUs (Intel Xeon).", "r²SCAN+U relaxation (18 atoms, 108 k-points, spin-polarised, 5 steps): 73 s on 16 vCPUs (Intel Xeon).", "r²SCAN+U single point with band energies, 3 runs (18 atoms, 256 k-points, spin-polarised): from 69 s (bands at 3 k-points) to 2.1 min (bands at 72 k-points) on 16 vCPUs (Intel Xeon), summing to 4.7 min.", "r²SCAN+U single point with band energies (18 atoms, 75 k-points, bands at 11 k-points, spin-polarised): 1.9 min on 4 vCPUs (Intel Xeon).", "r²SCAN+U+SOC single point with band energies, 2 runs (18 atoms, 75 k-points): 5.2 min (bands at 11 k-points) and 9.0 min (with a search for the band edges over many further k-points) on 16 vCPUs (Intel Xeon).", "Together these used 19 vCPU-hours."]}}